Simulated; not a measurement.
{"material": "amorphous Si₅₇H₄₃ at 1.706 g/cm³", "family": "covalent amorphous films", "design": {"base": "Si", "second": "H", "second_percent": 43, "third": null, "third_percent": 0, "fourth": null, "fourth_percent": 0, "packing": 82}, "nominal_atomic_percent": {"H": 43.0, "Si": 57.0}, "method": "One cell of this glass, which learned potentials quenched from the melt and DFT then relaxed. One cell's values scatter about the glass's. Springs hindered gas molecules from forming while it was hot, and where there is Si they also hinder any O from bonding to C or H. The density is an input. So fast a quench leaves far more dangling bonds than a real film has, and the composition may really crystallise or unmix. VASP then calculated the cells in r²SCAN+rVV10 at one k-point, without spin. A learned potential proposes how the ions follow a strain or a field, and directions in which it slides are pinned. That can leave one cell's modulus a fifth too high. The moduli are Voigt's averages, an upper bound. Neighbours are counted within 0.4 Å of the sum of their covalent radii but not across four-membered rings, and their means are over the atoms other than hydrogen. The mean bond length averages each kind of bond's median, and leaves out bonds to hydrogen. The formation energy is from the elements' crystals and molecules, with no correction. The electrons' responses are plain r²SCAN's. The spectrum is of independent electrons on a finer mesh, with the empty bands raised by HSE06's shift. The index is at 633 nm, from ε∞ in a finite field, with that spectrum's dispersion.", "check_against_measurements": {"summary": "Against measurements on deposited films, at their measured densities, this method's mean error, and its root-mean-square error in a change, were: Young's modulus 15% high and 31% (9 cases, and 4 with no value); index 31% high and 76% (10 cases, and 7 with no value); dielectric constant κ 4% low and 23% (13 cases, and 1 with no value). Over amorphous materials of all sorts, they were 1% high and 2% for 50 bond lengths, and 1% high and 13% for 53 coordination numbers. The index did no better than predicting no change. No formation energy or thermal conductivity was compared.", "properties": {"Young's modulus": {"bar": "missed, with an error in a change of 31%, against a bar of 22% and 143% for predicting no change", "least_change_taken_as_resolved": "37%"}, "dielectric constant κ": {"bar": "missed, with an error in a change of 23%, against a bar of 15% and 40% for predicting no change", "least_change_taken_as_resolved": "27%"}, "mean bond length": {"bar": "missed, with an error in a change of 2.7% among films, against a bar of 2% and 22% for predicting no change", "least_change_taken_as_resolved": "4%"}, "mean coordination number": {"bar": "missed, with an error in a change of 13% (15% among films), against a bar of 10% and 69% for predicting no change", "least_change_taken_as_resolved": "17%"}}, "failed": {"refractive index": "an error in a change of 76%, against a bar of 3.5% and 18% for predicting no change"}}, "atoms_in_the_cell": {"H": 62, "Si": 83}, "density_g_per_cm3": 1.706, "youngs_modulus_gpa": 42.71, "mean_coordination": 3.964, "mean_bond_length_angstrom": 2.349, "formation_energy_ev_per_atom": 0.155, "pressure_gpa": 0.44, "bulk_modulus_gpa": 30.276, "shear_modulus_gpa": 16.883, "failures": [], "structure_from_the_learned_potential": {"cubic_cell_side_angstrom": 13.257, "positions_angstrom": {"H": [[5.438, 10.132, 9.613], [10.12, 2.222, 5.461], [11.602, 2.759, 13.083], [12.54, 2.994, 4.882], [2.597, 9.285, 10.474], [0.139, 5.585, 0.735], [4.881, 4.883, 10.132], [8.667, 4.256, 9.933], [3.046, 10.747, 12.769], [5.321, 1.413, 2.221], [5.692, 4.741, 12.763], [2.222, 3.977, 2.858], [9.338, 3.266, 3.097], [3.864, 4.317, 1.007], [12.103, 0.487, 12.916], [7.49, 0.166, 6.504], [9.079, 0.542, 3.336], [5.241, 2.364, 4.284], [3.248, 11.666, 7.782], [9.166, 0.195, 11.004], [2.088, 2.535, 11.515], [3.027, 8.234, 11.825], [3.249, 12.115, 10.385], [9.625, 1.478, 0.311], [6.931, 11.852, 12.24], [8.59, 2.059, 7.306], [4.274, 4.959, 6.579], [12.123, 1.615, 1.774], [12.646, 3.493, 1.579], [7.742, 6.767, 12.056], [3.507, 1.108, 10.997], [6.297, 6.763, 10.541], [1.273, 1.142, 7.064], [9.256, 12.285, 12.828], [3.692, 0.419, 8.674], [7.441, 2.313, 13.094], [2.266, 1.018, 0.575], [8.21, 11.925, 8.238], [8.129, 4.895, 4.834], [5.567, 9.931, 12.017], [5.24, 2.519, 0.259], [6.969, 7.792, 2.759], [6.776, 4.979, 8.694], [1.688, 3.677, 0.295], [2.635, 2.455, 9.262], [5.104, 11.997, 6.653], [4.498, 0.527, 5.101], [6.466, 0.002, 3.768], [9.768, 5.991, 8.692], [9.303, 3.374, 12.11], [7.585, 2.42, 4.584], [7.402, 0.424, 1.6], [4.527, 3.345, 8.182], [5.046, 8.6, 0.403], [6.131, 3.996, 5.674], [3.439, 2.043, 3.524], [12.463, 11.487, 11.882], [9.556, 0.385, 8.694], [6.75, 11.072, 2.684], [4.093, 12.492, 0.464], [12.718, 1.056, 5.469], [7.588, 10.043, 10.65]], "Si": [[4.243, 7.466, 0.94], [12.471, 0.345, 1.095], [10.004, 4.798, 9.562], [9.622, 12.427, 3.537], [10.066, 6.797, 5.772], [3.562, 10.58, 2.847], [4.367, 7.283, 4.643], [8.288, 9.446, 0.431], [5.646, 6.737, 2.733], [8.894, 8.725, 6.468], [0.64, 9.386, 0.973], [10.698, 6.797, 13.041], [5.347, 10.542, 6.445], [10.434, 10.708, 9.779], [0.556, 11.483, 4.426], [5.56, 9.296, 8.387], [7.478, 10.378, 5.651], [12.252, 3.199, 11.829], [8.738, 4.975, 6.198], [12.547, 12.893, 5.847], [0.605, 7.808, 5.485], [1.707, 9.876, 5.723], [10.595, 5.802, 1.899], [2.943, 0.251, 9.935], [12.973, 4.643, 7.466], [7.113, 5.932, 7.6], [1.687, 11.203, 13.157], [0.635, 11.545, 11.128], [0.552, 0.217, 9.794], [1.877, 7.283, 7.678], [13.178, 8.167, 8.806], [5.256, 3.936, 0.678], [11.413, 10.268, 11.814], [3.207, 1.006, 4.552], [12.785, 4.922, 1.931], [9.943, 11.102, 0.157], [6.382, 3.267, 4.417], [3.441, 6.821, 12.036], [2.041, 2.138, 6.26], [7.97, 10.762, 3.477], [5.004, 11.685, 1.332], [6.386, 10.685, 12.996], [6.614, 4.587, 2.486], [8.677, 9.128, 10.207], [1.968, 10.913, 7.766], [8.844, 2.714, 0.093], [10.202, 7.418, 3.51], [8.313, 12.216, 6.787], [12.668, 10.32, 2.756], [1.503, 13.152, 1.194], [2.137, 6.987, 3.9], [4.972, 6.273, 6.663], [4.076, 7.515, 8.424], [11.175, 11.869, 1.944], [11.995, 10.178, 8.14], [2.482, 8.525, 2.093], [11.925, 1.63, 10.061], [8.805, 7.807, 12.162], [11.299, 3.233, 8.366], [0.052, 12.167, 7.914], [1.657, 5.61, 11.017], [10.179, 13.176, 9.951], [9.682, 2.876, 6.723], [3.928, 9.591, 4.921], [1.429, 9.809, 9.727], [0.481, 3.688, 5.441], [11.366, 5.328, 11.33], [7.657, 8.144, 8.342], [10.371, 12.168, 5.707], [10.881, 9.925, 6.096], [1.268, 3.599, 12.132], [2.252, 12.517, 3.306], [3.048, 3.279, 8.087], [1.239, 4.876, 3.538], [8.917, 4.139, 1.963], [13.009, 6.947, 10.835], [11.935, 8.778, 4.271], [8.425, 8.686, 2.621], [1.723, 5.149, 8.633], [4.888, 6.358, 10.322], [12.203, 6.797, 6.9], [6.137, 0.188, 2.339], [12.462, 8.346, 12.65]]}}, "structure_relaxed_by_dft": {"cubic_cell_side_angstrom": 13.257, "positions_angstrom": {"H": [[5.483, 10.167, 9.589], [9.973, 2.061, 5.578], [11.51, 2.772, 13.105], [12.55, 2.952, 4.832], [2.916, 9.576, 10.481], [0.175, 5.692, 0.757], [4.896, 4.986, 10.175], [8.693, 4.187, 9.956], [3.077, 10.699, 12.872], [5.312, 1.382, 2.414], [5.567, 4.616, 12.66], [2.18, 3.939, 2.831], [9.233, 3.22, 3.14], [3.819, 4.381, 1.048], [12.275, 0.587, 12.961], [7.556, 0.062, 6.679], [9.122, 0.599, 3.4], [4.476, 3.295, 4.156], [3.297, 11.674, 7.737], [8.993, 0.234, 10.547], [2.035, 2.465, 11.565], [2.773, 8.23, 11.844], [3.262, 12.194, 10.53], [9.619, 1.45, 0.297], [6.982, 11.925, 12.311], [8.508, 2.076, 7.505], [4.221, 4.975, 6.626], [12.245, 1.663, 1.885], [12.725, 3.529, 1.484], [7.687, 6.858, 12.121], [3.517, 1.247, 10.978], [6.248, 6.946, 10.552], [1.32, 1.117, 7.006], [9.378, 12.362, 12.695], [3.691, 0.401, 8.692], [7.375, 2.213, 13.143], [2.403, 0.971, 0.685], [8.385, 11.691, 8.274], [8.097, 4.69, 4.838], [5.679, 9.947, 12.027], [5.111, 2.465, 0.392], [6.831, 7.85, 2.595], [6.757, 4.992, 8.721], [1.653, 3.618, 0.359], [2.519, 2.395, 9.194], [5.149, 12.015, 6.566], [4.644, 0.772, 4.932], [6.502, 13.136, 3.87], [9.728, 5.95, 8.676], [9.195, 3.365, 12.118], [6.678, 2.228, 4.457], [7.396, 0.434, 1.694], [4.494, 3.315, 8.226], [4.926, 8.656, 0.316], [6.065, 4.246, 5.572], [3.241, 1.98, 3.356], [12.538, 11.5, 11.903], [9.978, 0.185, 8.368], [6.878, 11.044, 2.626], [4.142, 12.461, 0.502], [12.727, 1.029, 5.473], [7.67, 10.066, 10.639]], "Si": [[4.157, 7.508, 0.886], [12.58, 0.409, 1.158], [10.005, 4.774, 9.558], [9.668, 12.475, 3.54], [10.054, 6.698, 5.738], [3.599, 10.525, 2.866], [4.401, 7.245, 4.603], [8.401, 9.501, 0.41], [5.651, 6.822, 2.62], [8.94, 8.663, 6.446], [0.608, 9.406, 0.999], [10.691, 6.77, 13.032], [5.379, 10.552, 6.397], [10.535, 10.681, 9.762], [0.557, 11.427, 4.455], [5.593, 9.329, 8.359], [7.509, 10.305, 5.621], [12.201, 3.189, 11.864], [8.704, 4.895, 6.188], [12.569, 12.866, 5.87], [0.684, 7.69, 5.615], [1.693, 9.809, 5.753], [10.587, 5.731, 1.872], [2.96, 0.305, 9.979], [12.94, 4.643, 7.426], [7.113, 5.911, 7.601], [1.722, 11.209, 13.22], [0.742, 11.562, 11.159], [0.571, 0.214, 9.806], [1.866, 7.248, 7.73], [0.071, 8.223, 8.908], [5.182, 3.921, 0.666], [11.514, 10.259, 11.798], [3.248, 1.03, 4.496], [12.808, 4.946, 1.905], [10.032, 11.181, 0.078], [5.935, 3.508, 4.302], [3.346, 6.865, 12.008], [2.076, 2.14, 6.217], [8.067, 10.787, 3.482], [5.051, 11.658, 1.381], [6.463, 10.719, 13.029], [6.603, 4.663, 2.387], [8.735, 9.122, 10.175], [2.029, 10.9, 7.784], [8.776, 2.659, 0.098], [10.227, 7.322, 3.494], [8.387, 12.092, 6.836], [12.616, 10.327, 2.761], [1.591, 13.128, 1.288], [2.147, 6.967, 3.937], [4.981, 6.257, 6.651], [4.09, 7.557, 8.37], [11.213, 11.939, 1.915], [12.098, 10.12, 8.118], [2.431, 8.514, 2.121], [11.933, 1.613, 10.087], [8.826, 7.827, 12.149], [11.315, 3.21, 8.369], [0.108, 12.145, 7.926], [1.638, 5.53, 11.042], [10.236, 13.129, 9.802], [9.608, 2.809, 6.819], [3.93, 9.54, 4.938], [1.606, 9.829, 9.817], [0.469, 3.662, 5.429], [11.371, 5.328, 11.315], [7.674, 8.137, 8.322], [10.415, 12.09, 5.699], [10.93, 9.842, 6.087], [1.232, 3.538, 12.193], [2.312, 12.438, 3.395], [3.015, 3.264, 8.08], [1.238, 4.866, 3.538], [8.885, 4.088, 1.972], [13.037, 6.932, 10.849], [11.934, 8.696, 4.223], [8.68, 8.774, 2.604], [1.694, 5.107, 8.651], [4.858, 6.47, 10.312], [12.12, 6.809, 6.937], [6.147, 0.155, 2.455], [12.478, 8.307, 12.675]]}}, "run_times": ["melt and quenches on learned NEPs in LAMMPS, and an anneal on PET-MAD-S 1.6, 6 runs (144 to 145 atoms): 8,584 to 8,764 s each on 4 vCPUs (AMD EPYC).", "r²SCAN+rVV10 relaxation in VASP, 6 runs (144 to 145 atoms): 490 to 1,137 s each on 16 vCPUs (AMD EPYC, Intel Xeon).", "r²SCAN response to a field in VASP, 3 runs (144 atoms): 1,142 to 1,513 s each on 16 vCPUs (AMD EPYC, Intel Xeon).", "r²SCAN+rVV10 force constants in VASP, 3 runs (144 atoms): 634 to 796 s each on 16 vCPUs (AMD EPYC, Intel Xeon).", "r²SCAN+rVV10 elastic constants in VASP, 6 runs (144 to 145 atoms): 654 to 1,147 s each on 16 vCPUs (AMD EPYC, Intel Xeon).", "HSE06 levels in VASP, 4 runs (144 atoms): 74 to 384 s each on 16 vCPUs (AMD EPYC).", "r²SCAN optical spectrum in VASP, 4 runs (144 atoms): 273 to 759 s each on 16 vCPUs (AMD EPYC, Intel Xeon).", "r²SCAN response to a field in VASP, with no result: 70 s on 16 vCPUs (AMD EPYC).", "r²SCAN response to a field in VASP (again, by damped steps, as the Born charges had missed their sum rule) (144 atoms): 2,823 s on 16 vCPUs (Intel Xeon)."]}